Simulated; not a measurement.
{"step": "H2O* + I* → HI* + OH*", "face": "IrAl(110)", "about": "Part of a network of reactions for the thermal atomic layer deposition of IrAl on itself. The slab was cut from the crystal at rev-vdW-DF2's lattice (a = 3.006 Å), and is 6.5 Å thick, with its lowest 50% of atoms held and Al and Ir outermost. In rev-vdW-DF2 it had the lowest surface energy, by only 1 to 3%, of 8 endings of 5 low-index faces that aren't polar, each in its smallest cell, at chemical potentials midway between those of the film's equilibria with its two neighbouring solids. In rev-vdW-DF2's tests of this slab with Cl, CO and an adatom, a finer k-mesh than the energies' moved an energy of adsorption by up to 0.04 eV (2.2%), a wider cell (where the site was the same) by 0.02 eV (1.0%), and more held layers by 0.08 eV (4.1%), where the percentages are of those energies' mean size.", "method": "Plane-wave PAW DFT in our DFT code. rev-vdW-DF2 made the structures and vibrations, from starts that learned potentials proposed, and r²SCAN+rVV10, optB88-vdW and RPBE are single points on those structures. optB88-vdW is close kin to rev-vdW-DF2, so their agreement shows little, and RPBE has no dispersion, so it binds large fragments too weakly. A star marks what is adsorbed. Each fragment is alone in its cell on a clean face, where a film that grows is crowded and rough. Energies are electronic, with no zero-point energy unless they say so. The slab is Al32Ir32, with its lowest 32 atoms held, in a cell of 1.02 nm² by 22.5 Å, with a dipole correction. Its k-mesh is 2×2 shifted for structures and 3×3 for energies, which are extrapolated from a Gaussian smearing of 0.2 eV. Each energy had a search for lower electronic states. rev-vdW-DF2's also tested for a magnet, and the other methods have spin only where it found one. Wavenumbers are with the slab held still, so by the reduced mass the stretch of a bond to one of its atoms is too low, by up to about half where that atom is much the lighter. Reactants and products are each at their lowest found, and apart, from runs that aren't among those timed here. Atoms count as bonded within 1.22 times the sum of their covalent radii plus 0.1 Å, and hollows of different stacking aren't told apart.", "search": "The learned potential PET-MAD began 18 scans and 40 guesses with the bonds half made, and refined the lowest, which it also tried at 24 other places. Another learned potential climbed from 32 copies of the lowest tops. DFT tried 2 of the lowest paths, and a lower one may exist. Moves between sites and conformers are taken to be faster than the step. One calculator jumped between all these structures, which is the likely cause of any warning on its trajectory's energy.", "known_errors": ["Against 15 barriers of small molecules on Ru, Rh, Ir and NiAl, derived from measurements (three are those of functionals that match molecular beams, one of them RPBE), the mean absolute error was 0.41 eV (46% of the mean size) in rev-vdW-DF2, 0.50 (55%) in r²SCAN+rVV10, 0.35 (39%) in optB88-vdW and 0.16 (18%) in RPBE. On average rev-vdW-DF2 put the 7 from the gas 0.56 eV (77%) too low, the 5 splittings on the surface 0.29 eV (31%) too low and the 3 recombinations 0.28 eV (22%) too high. In rev-vdW-DF2, 29 differences between them of over 0.2 eV (0.87 on average) were 58% off, and 86% had the right sign. So rev-vdW-DF2 missed our pass mark (0.2 eV and 25%, with differences under 50% off and 85% right in sign). RPBE met it. Trends between faces are barely tested. No measured case had a halogen, a precursor or a large ligand, or was on Mo or a silicide.", "A random 162 steps were searched again on PET-MAD alone, about three times as hard and from another seed. In rev-vdW-DF2 its top was over 0.1 eV lower (about 14% of a typical barrier) in 24, and that much higher in 11. Only 10 of the lower ones were converged saddles that lead to the products, and those were at most 0.5 eV lower.", "As a test of the program alone, VASP made r²SCAN+rVV10 single points on the same structures for 1099 steps of smaller fragments without spin. Its barriers differed from our DFT code's by a mean 0.004 eV (0.6% of their mean size), and by at most 0.03."], "outcome": "The top is a saddle that was converged on DFT's forces, with a negative curvature along its mode. DFT relaxations from its two sides gave the structures before and after it. Those could stop at 0.05 eV/Å, so either may be a shelf and no true minimum. The saddle's mode hardly changes the reacting O–H or H–I distance, so it's mainly another motion, such as a turn, a slide or an approach to the slab.", "top_above_the_reactants_eV": {"rev-vdW-DF2": 1.3, "r²SCAN+rVV10": 1.38, "optB88-vdW": 1.25, "RPBE": 1.45, "range": "0.20 eV, 15% of their mean size (0.13 eV without RPBE)"}, "reaction_energy_eV": {"rev-vdW-DF2": 1.2, "r²SCAN+rVV10": 1.24, "optB88-vdW": 1.14, "RPBE": 1.37, "range": "0.23 eV, 19% of their mean size (0.10 eV without RPBE)", "signs": "agree"}, "rates": {"about": "By transition-state theory, at kT/h over the highest in free energy of the top and the two sides, with no tunnelling, diffusion or count of equivalent paths. Where two fragments meet, a constant is per site, and is to be multiplied by both coverages. The adsorbate's atoms vibrate harmonically on a rigid slab, with imaginary modes and those under 50 cm⁻¹ raised to that, which understates the entropy of what is loosely bound.", "°C": [200, 300, 400], "forward": {"rev-vdW-DF2_zero_point_change_to_the_top_eV": -0.15, "rev-vdW-DF2_prefactor_over_the_top_at_300_°C_per_s": "1.7e+12", "log10_rate_constant_per_s": {"rev-vdW-DF2": [-0.1, 2.0, 3.6], "r²SCAN+rVV10": [-0.9, 1.4, 3.0], "optB88-vdW": [0.4, 2.5, 4.0], "RPBE": [-1.6, 0.8, 2.5], "range": [2.0, 1.7, 1.5], "range_without_RPBE": [1.3, 1.1, 1.0]}}, "backward": {"rev-vdW-DF2_zero_point_change_to_the_top_eV": -0.02, "rev-vdW-DF2_prefactor_over_the_top_at_300_°C_per_s": "4.4e+12", "log10_rate_constant_per_s": {"rev-vdW-DF2": [11.6, 11.8, 12.0], "r²SCAN+rVV10": [11.4, 11.6, 11.8], "optB88-vdW": [11.7, 11.8, 12.0], "RPBE": [12.0, 12.1, 12.2], "range": [0.6, 0.5, 0.4], "range_without_RPBE": [0.3, 0.2, 0.2]}}}, "in_rev-vdW-DF2": {"apart": {"H2O*": "O to 1 Al", "I*": "I to 1 Al and 2 Ir", "HI*": "I to 1 Ir", "OH*": "O to 2 Al and 1 Ir"}, "along_the_path": {"before": {"eV_against_the_top_on_the_structures_mesh": -1.27, "parting_O1–H2_Å": 0.98, "forming_H2–I4_Å": 2.81, "bonded": "O to 1 Al; I to 1 Al and 2 Ir"}, "top": {"eV_against_the_top_on_the_structures_mesh": 0.0, "parting_O1–H2_Å": 3.23, "forming_H2–I4_Å": 1.67, "bonded": "O to 2 Al and 1 Ir; I to 1 Ir"}, "after": {"eV_against_the_top_on_the_structures_mesh": -0.04, "parting_O1–H2_Å": 3.36, "forming_H2–I4_Å": 1.68, "bonded": "O to 2 Al and 1 Ir; I to 1 Ir"}}, "at_the_top": {"bonds_to_the_slab_Å": {"O1–Al(s)": [1.9, 2.39], "O1–Ir(s)": [2.28], "I4–Ir(s)": [2.72]}, "own_bonds_Å": {"O1–H3": 0.98, "H2–I4": 1.67}, "bader_charge_e": -0.64, "bader_charges_e": {"O1": -1.33, "H2": -0.08, "H3": 0.56, "I4": 0.21}, "work_function_eV": {"clean": 5.22, "with_it": 4.32}, "d_band_centre_of_the_bonded_atoms_when_clean_eV": -1.69, "largest_move_of_a_slab_atom_Å": 0.16, "wavenumbers_cm-1": "57i 31 36 99 147 243 395 440 543 690 1925 3598", "structure_Å": "O1 0.00 0.00 1.34; H2 0.16 2.59 3.27; H3 -0.52 -0.01 2.17; I4 0.95 3.88 2.55; Al(s) 1.61 1.08 -0.06; Al(s) -0.14 -1.41 0.07; Ir(s) -1.16 1.15 -0.25; Ir(s) 0.73 3.54 -0.15"}}, "run_times": ["a search for a fragment's poses with the learned potential PET-MAD (67 atoms): 109 s on 16 vCPUs (Intel Xeon).", "a search for a step's saddles with the learned potential PET-MAD (68 atoms): 849 s on 16 vCPUs (Intel Xeon).", "rev-vdW-DF2 search for a saddle and its ends in our DFT code, with the learned potential PET-MAD choosing the steps, 2 runs (68 atoms): 130 to 367 s each on 16 vCPUs (AMD EPYC).", "rev-vdW-DF2 relaxation of a slab in our DFT code (64 atoms): 18 s on 16 vCPUs (AMD EPYC).", "rev-vdW-DF2 single point on a slab in our DFT code, with a search for lower electronic states, 3 runs (64 to 68 atoms): 18 to 232 s each on 16 vCPUs (AMD EPYC).", "r²SCAN+rVV10 single point on a slab in our DFT code, with a search for lower electronic states, 2 runs (64 to 68 atoms): 67 to 98 s each on 16 vCPUs (AMD EPYC).", "optB88-vdW single point on a slab in our DFT code, with a search for lower electronic states, 2 runs (64 to 68 atoms): 24 to 30 s each on 16 vCPUs (AMD EPYC).", "RPBE single point on a slab in our DFT code, with a search for lower electronic states, 2 runs (64 to 68 atoms): 18 to 48 s each on 16 vCPUs (AMD EPYC, Intel Xeon).", "searches for saddles and their ends with a learned potential, and not DFT (68 atoms): 18 s on one shared H100.", "rev-vdW-DF2 force constants of an adsorbate by finite differences in our DFT code (68 atoms): 350 s on 16 vCPUs (Intel Xeon)."]}